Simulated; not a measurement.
{"formula": "Mg2Pd8As", "space_group": "P4/mmm", "property": "relaxed structure and formation energy", "method": {"name": "r²SCAN", "program": "dft", "known_error": "On alloys and other crystals with few anions or none in our tests, it missed measured formation enthalpies by 0.05 eV per atom and volumes by 1.5% on average. Its competing phases and elements may have used any of our builds. Put on one zero, their energies agreed within 0.13 meV per atom in nine of ten, but about one magnetic run in fifty ended in another state."}, "notes": ["A learned potential took the relaxation's first steps, and DFT finished it. No distortion of lower symmetry was looked for, except any that an order of spins or orbitals brings, so the crystal may be unstable against one.", "The hull is built from a list of measured and predicted phases of these elements, in the same method. Most of those were relaxed by a learned potential and then loosely by DFT, which in a few left the potential's cell as it was.", "In our tests the cohesive energies of 22 transition metals missed by 0.4 eV per atom on average, and a compound carries its elements' errors in proportion.", "The states at the Fermi level are averaged over about 0.1 eV.", "A label such as Pd1 counts that element's sites, in the structure's order.", "The formation energy is relative to hcp Mg, fcc Pd (ferromagnetic in r²SCAN, unlike the real metal; the moments lower that metal by about 10 meV per Pd atom) and black As (not its usual form).", "Our list of phases has no other structure of this formula, so none was compared."], "values": {"formation_energy_eV_per_atom": -0.498, "energy_above_hull_meV_per_atom": 8, "cohesive_energy_eV_per_atom": 4.05, "band_gap_eV": 0.0, "states_at_fermi_level_per_eV_per_atom": 0.51, "unenhanced_sommerfeld_coefficient_mJ_per_K2_per_mol_of_atoms": 1.19, "density_g_per_cm3": 9.45, "volume_Å3_per_atom": 15.57, "magnetic_order": "none", "dimensions_of_bonding": 3, "is_polar": false, "nearest_neighbours_Å": {"Pd–As": 2.48, "Mg–Pd": 2.79, "Pd–Pd": 2.79}, "neighbours": {"Mg": "12 Pd (4 at 2.79 and 8 at 2.80 Å) [cuboctahedron]", "Pd1": "8 Pd (4 at 2.79 and 4 at 2.80 Å) and 4 Mg at 2.79 Å [cuboctahedron]", "Pd2": "8 Pd (4 at 2.79 and 4 at 2.81 Å) and 4 Mg at 2.80 Å [cuboctahedron]", "Pd3": "2 As at 2.48 Å (106° apart), 7 Pd (4 at 2.80, 2 at 2.81 and 1 at 2.99 Å) and 2 Mg at 2.80 Å", "As": "8 Pd at 2.48 Å [AsPd₈ cube]"}, "shortest_distances_of_other_pairs_Å": {"Mg–Mg": 3.94}, "lowest_mixture_of_other_formulas": [{"formula": "MgPd5As", "space_group": "P4/mmm", "share_of_atoms": 0.636, "formation_energy_eV_per_atom": -0.526, "structure_is_by_analogy": true}, {"formula": "MgPd3", "space_group": "I4/mmm", "share_of_atoms": 0.364, "formation_energy_eV_per_atom": -0.471, "structure_is_from": "the Materials Project"}], "energy_above_that_mixture_meV_per_atom": 8}, "structure": {"cell": {"a": 3.963, "c": 10.902}, "sites": [["Mg", "2g", 0, 0, 0.3193], ["Pd", "2e", 0, 0.5, 0.5], ["Pd", "2h", 0.5, 0.5, 0.3205], ["Pd", "4i", 0, 0.5, 0.1373], ["As", "1c", 0.5, 0.5, 0]], "relaxed_in": "r²SCAN", "before_relaxation": {"source": "a calculated one, made by putting other elements into a structure from the Materials Project or the Crystallography Open Database and relaxing it with the learned potential PET-OMat", "space_group": "P4/mmm", "cell": {"a": 4.014, "c": 10.908}, "sites": [["Mg", "2g", 0, 0, 0.32], ["Pd", "2e", 0, 0.5, 0.5], ["Pd", "2h", 0.5, 0.5, 0.3219], ["Pd", "4i", 0, 0.5, 0.1379], ["As", "1c", 0.5, 0.5, 0]]}}, "notes_on_the_results": {"notes": ["No lower state came from starting with parallel or opposed spins."]}, "run_times": {"relaxation_and_ground_state": ["The learned potential PET-MAD, first guess at the structure, which DFT may not use (11 atoms): 11 s on 4 vCPUs (AMD EPYC).", "r²SCAN single point, 9 runs (11 atoms): from 11 s (196 k-points, light settings) to 21 s (196 k-points, spin-polarised, light settings) on 4 vCPUs (AMD EPYC), summing to 2.3 min.", "r²SCAN single point, 3 runs (22 atoms, spin-polarised, light settings): from 16 s (98 k-points) to 35 s (128 k-points) on 16 vCPUs (AMD EPYC), summing to 69 s.", "r²SCAN relaxation (11 atoms, 256 k-points, 5 steps): 10 s on 16 vCPUs (AMD EPYC).", "r²SCAN single point with band energies (11 atoms, 256 k-points, bands at 126 k-points): 10 s on 16 vCPUs (AMD EPYC).", "Together these used 34 vCPU-minutes."]}}